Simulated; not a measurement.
{"formula": "TiNb3N4", "space_group": "Pm-3m", "property": "barrier to an atom's migration", "of": {"atom": "N", "mechanism": "vacancy", "path": "the easiest"}, "method": {"name": "a search for hops in the learned potential PET-MAD, which gave no path to be calculated in r²SCAN", "program": "UPET 0.3.1 and ASE 3.30", "known_error": "Nonmetals' vacancies in metals weren't tested against measurements, but plain r²SCAN missed 15 measured barriers of other vacancies by 0.12 eV on average."}, "notes": ["Within one search, any second potential only recalculates the energies, with no atom moved, and its figures aren't given here."], "structure": {"cell": {"a": 4.373}, "sites": [["Ti", "1a", 0, 0, 0], ["Nb", "3c", 0, 0.5, 0.5], ["N", "1b", 0.5, 0.5, 0.5], ["N", "3d", 0.5, 0, 0]], "relaxed_in": "r²SCAN", "starting_structure": "an ordered model of a disordered alloy, made by putting other elements into a structure from the Materials Project or the Crystallography Open Database and relaxing it with the learned potential PET-OMat"}, "values": {"barrier_eV": null}, "ground_state": {"method": "r²SCAN", "program": "dft", "energy_above_hull_meV_per_atom": 178, "magnetic_order": "none"}, "notes_on_the_results": {"notes": ["No barrier is given, since the perfect crystal is unstable in the learned potential PET-MAD: relaxed from small random shifts, its atoms end up to 0.2 Å from their sites, and its energy falls by 34 meV per atom, which is too far for the search to follow hops between those sites. That rests on structures that the potential relaxed and DFT didn't."]}, "run_times": {"this_property": ["The learned potential PET-MAD, relaxations and nudged elastic bands for a vacancy's hops, unfinished (63 atoms): 20 s on 16 vCPUs (AMD EPYC)."]}}